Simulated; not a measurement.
{"formula": "Ra2LaBiO6", "space_group": "R-3", "property": "electric field gradients and quadrupole couplings", "method": {"name": "r²SCAN", "program": "dft", "known_error": "In our tests on 74 crystals, 83 quadrupole couplings of various elements lay typically 10% from the measured ones, and within 25% four times in five, though small ones can be far off."}, "notes": ["The gradients are for atoms at rest. Vzz is the tensor's principal value of largest size. A coupling is the size of eQVzz/h, for the isotope's tabulated quadrupole moment Q (Stone, IAEA, INDC(NDS)-0833, 2021, and for Bi arXiv:2503.19488). The gradients are calculated with harder PAW data than usual, which can change the gradients at elements other than Bi by about a tenth.", "Spin–orbit coupling is left out, which can move the gradients at and beside Bi. In our tests it moved some heavy elements' by next to nothing, and Bi's in Bi₂Se₃ by over half.", "The remaining notes are on the crystal's structure and ground state.", "Nearly all the compounds of Ra from which the hull is built are copies of like elements' compounds, so a missing competing phase is likelier than usual.", "The gap in r²SCAN is typically 20 to 30% too narrow, by our tests."], "structure": {"cell": {"a": 6.308, "c": 15.329}, "sites": [["Ra", "6c", 0, 0, 0.2509], ["La", "3a", 0, 0, 0], ["Bi", "3b", 0, 0, 0.5], ["O", "18f", 0.0203, 0.4697, 0.246]], "relaxed_in": "r²SCAN", "starting_structure": "a guess, made by putting other elements into another crystal's structure, with its cell estimated from like compounds, by learned potentials and a fit to DFT's volumes"}, "values": {"sites": {"Ra": {"Vzz_1e21_V_per_m2": 5.68, "asymmetry": 0.0}, "La": {"Vzz_1e21_V_per_m2": 2.21, "asymmetry": 0.0, "isotope": "139La", "quadrupole_coupling_size_MHz": 11.0, "highest_NQR_line_MHz": 2.35}, "Bi": {"Vzz_1e21_V_per_m2": 0.43, "asymmetry": 0.0, "Vzz_axis": "along c", "isotope": "209Bi", "quadrupole_coupling_size_MHz": 4.36, "highest_NQR_line_MHz": 0.727}, "O": {"Vzz_1e21_V_per_m2": 7.64, "asymmetry": 0.09, "isotope": "17O", "quadrupole_coupling_size_MHz": 4.73, "highest_NQR_line_MHz": 1.42}}}, "ground_state": {"method": "r²SCAN", "program": "dft", "energy_above_hull_meV_per_atom": 0, "magnetic_order": "none"}, "notes_on_the_results": {"notes": ["By Löwdin's projections, Bi's p orbital along the axis of Vzz holds 0.57 electrons, and the two across it 0.57 each on average. These counts move charge from anions to cations, so they compare only between sites with like neighbours, and to about 0.03 electron. In our tests an imbalance of under 0.2 electron followed the gradient poorly."]}, "run_times": {"this_property": ["r²SCAN single point with electric field gradients (10 atoms, 6×6×6 k-mesh, 800 eV cutoff): 44 s on 4 vCPUs (Intel Xeon).", "r²SCAN single point (10 atoms, 6×6×6 k-mesh): 25 s on 4 vCPUs (Intel Xeon).", "Together these used 4.6 vCPU-minutes."]}}